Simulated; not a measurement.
{"formula": "Cs3Sb2Cl9", "space_group": "P-3m1", "property": "the band gap in LAK, TASK, mTASK or HLE17, semilocal stand-ins for a hybrid", "method": {"name": "a meta-GGA made for gaps, starting from the crystal as relaxed in r²SCAN+rVV10", "program": "VASP 6.6.1", "settings": {"functional": "TASK"}, "run_in": "TASK", "in_general": "Each meta-GGA is self-consistent on the ground state's structure and magnetic order, without spin–orbit coupling. Against measured gaps, our mean signed errors for s–p semiconductors and for insulators over 4.5 eV were: TASK +0.1 and −0.5 eV, mTASK +0.4 and +0.5, LAK −0.2 and −2.4, HLE17 −0.3 and −1.7, and r²SCAN −0.6 and −2.5. All were low for oxides with empty d shells, and TASK averaged −0.7 in oxides and fluorides. VASP gives the levels, and our own scripts find the band edges. Any check in GPAW calls Libxc through a wrapper of our own for LAK and HLE17, and makes some of its PAW files afresh."}, "structure": {"cell": {"a": 7.497, "c": 9.232}, "sites": [["Cs", "1a", 0, 0, 0], ["Cs", "2d", "1/3", "2/3", 0.3311], ["Sb", "2d", "1/3", "2/3", 0.8094], ["Cl", "3e", 0.5, 0, 0], ["Cl", "6i", 0.1714, 0.8286, 0.6611]], "relaxed_in": "r²SCAN+rVV10", "starting_structure": "a measured one from the Crystallography Open Database"}, "values": {"band_gap_in_TASK_in_eV": 3.03, "excess_of_the_least_direct_gap_over_the_band_gap_in_TASK_in_eV": 0.16}, "notes_on_the_results": {"notes": ["Band gap in TASK, by VASP, on the structure that r²SCAN+rVV10 gave: 3.03 eV, indirect, from Γ to A. The least direct gap is 3.19 eV, at Γ.", "Band gap in r²SCAN+rVV10 itself, by our DFT code in the ground state: 2.44 eV, indirect, from Γ to a point near k = (0, 0.17, 0.42). Here k is in the reciprocal axes of the conventional cell."]}, "run_times": {"this_calculation": ["VASP, TASK ground state and band-edge search (14 atoms, 18 k-points): 5.1 min on 16 vCPUs (AMD EPYC)."]}}